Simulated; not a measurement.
{"formula": "Ba3Sn2As4", "space_group": "P2_1/c", "property": "spin–orbit splittings at the band edges", "method": {"name": "r²SCAN with spin–orbit coupling", "program": "dft", "known_error": "In our tests on 11 semiconductors with no atom heavier than tellurium, r²SCAN's split-off energies were typically 5% under the measured ones (in Carrier and Wei, arXiv:cond-mat/0403409), while its gaps are usually too narrow, and its spin splittings have had only one test against measurement (Sakano et al., arXiv:1205.3005)."}, "notes": ["The bands, and so the gap, were made self-consistent with spin–orbit coupling, with no atom moved.", "The crystal has an inversion, which with time reversal keeps every level twofold, so no band's spins are split.", "Coordinates of k are in the reciprocal axes of the conventional cell."], "caution": "The crystal's structure or ground state is in some doubt; see the notes after the results.", "values": {"r²SCAN_gap_without_the_coupling_eV": 1.01, "r²SCAN_gap_with_the_coupling_eV": 0.99, "valence_top_at": "Γ", "conduction_bottom_at": "near k = (0.5, 0, −0.44)", "valence_spin_splitting_meV": 0, "valence_spin_splitting_coefficient_α_eV_Å": 0, "conduction_spin_splitting_meV": 0, "conduction_spin_splitting_coefficient_α_eV_Å": 0}, "structure": {"cell": {"a": 8.075, "b": 19.899, "c": 7.948, "beta": 112.35}, "sites": [["Ba", "4e", 0.2116, 0.1827, 0.0083], ["Ba", "4e", 0.2588, 0.0646, 0.5122], ["Ba", "4e", 0.2623, 0.5604, 0.5068], ["Sn", "4e", 0.2097, 0.6231, 0.0239], ["Sn", "4e", 0.3154, 0.7416, 0.8996], ["As", "4e", 0.0004, 0.5539, 0.7496], ["As", "4e", 0.0357, 0.6827, 0.2153], ["As", "4e", 0.4881, 0.1999, 0.7852], ["As", "4e", 0.4978, 0.5645, 0.246]], "relaxed_in": "r²SCAN+rVV10", "starting_structure": "a measured one from the Crystallography Open Database"}, "ground_state": {"method": "r²SCAN+rVV10", "program": "dft", "energy_above_hull_meV_per_atom": 0, "magnetic_order": "none"}, "notes_on_the_results": {"notes": ["Without the coupling, neither edge is a threefold level that lies clear of the other bands, so no split-off energy is given.", "The remaining notes are on the crystal's structure and ground state.", "Learned potentials relaxed some other structures of this formula and put them higher, and DFT didn't calculate them, so one may still be lower.", "At its size, the gap in r²SCAN+rVV10 is typically 20 to 40% too narrow, by our tests, and can be under half the real one."]}, "run_times": {"this_property": ["r²SCAN single point (36 atoms, 8 k-points): 43 s on 4 vCPUs (AMD EPYC).", "r²SCAN single point (36 atoms, 48 k-points): 38 s on 16 vCPUs (AMD EPYC).", "r²SCAN single point with band energies, 4 runs (36 atoms, 8 k-points): from 28 s (bands at 17 k-points) to 61 s (bands at 44 k-points) on 16 vCPUs (AMD EPYC), summing to 2.7 min.", "r²SCAN+SOC single point with band energies (36 atoms, 8 k-points, with a search for the band edges over many further k-points): 86 s on 16 vCPUs (AMD EPYC).", "Together these used 80 vCPU-minutes."]}}